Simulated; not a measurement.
{"step": "H in the O vacancy → the vacancy + H on a nearby anion, in a cell of charge +1", "site": "a vacancy of O", "place": "1.2 Å into the β-Ga₂O₃ from interface 2, β-Ga₂O₃(-201) over amorphous SiO₂", "stack": "amorphous SiO₂ on β-Ga₂O₃(-201)", "model": "The clean cell has 249 atoms and is 10.6 × 10.6 Å in the plane. It repeats 14 Å of β-Ga₂O₃ and 13 Å of amorphous SiO₂, with no vacuum. The periodic stack has 14 Å of β-Ga₂O₃(-201), at its own lattice, and 13 Å of amorphous SiO₂, with two abrupt interfaces and no hydrogen. The glass was melted and quenched between the crystal's faces, with springs to keep the crystal whole, on the learned potential NEP89, and then annealed on the learned potential PET-MAD, while a restraint kept the layers from polarising along the normal. This one was chosen from 8 that r²SCAN relaxed, by their energies, gaps, built-in fields and odd coordinations. r²SCAN aged it by keeping whichever of 210 local disturbances lowered it, and relaxed its atoms and its period. In r²SCAN its highest filled orbital is a tail state, mostly on one O atom. It is one model of many possible local structures. In HSE06 the clean stack has filled states on O up to 0.4 eV over the crystal's valence edge, which can take a hole from a defect.", "method": "Plane-wave PAW DFT in our DFT code, with waves that fade out about a cutoff of 510 eV and end at 561, the one k-point (¼, ¼, ¼) and 0.01 eV of Gaussian smearing. A model of springs sketched routes for this step, with its possible partners and the sides from which they meet. A learned potential followed those, and proposed 4 routes. The meta-GGA r²SCAN took a single point at each one's top, and relaxed the ends of the lowest 1, with all atoms free in a fixed lattice. It ran a climbing-image nudged elastic band of five inner images on 1 of them. The screened hybrid HSE06 then relaxed that route's ends and band again. The values in the double range-separated hybrid HISS are single points on HSE06's structures. A charge's periodic images are removed by this study's own solution of Komsa and Pasquarello's model for layered dielectrics. A band edge is the bulk's in the same functional, lined up by the potential in its layer. Every functional's start, top and end were solved with a search for lower electronic states. This is one step at one site of one model, and another mechanism can be lower. The energies have no vibrations, tunnelling or temperature.", "known_errors": "Against 10 measured activation energies of H₂'s reaction with dangling bonds and of the H's loss, with zero-point terms, HSE06 was 0.35 eV off on average (16% of their size). That missed our marks, but beat predicting no change between like cases. The others' mean misses were: HISS 0.36 eV (17%), r²SCAN 0.39 eV (18%). At the Si and Ge of a channel, its barriers counted from H₂ in the gas were on average 0.33 eV too low (21%), and its energies to free an H atom 0.48 eV too high (18%). Some of the measured barriers count from H₂ dissolved in the oxide, which could move that first error by 0.1 eV (6%) either way. Those are all in Si, SiGe, SiC or SiO₂, and no other material's, passivant's or step's energy was checked. In 162 cases drawn at random, a wider search from another seed found a top over 0.1 eV lower in r²SCAN for 11, by up to 1.05 eV (65% of its barrier). In 124 cases, VASP's r²SCAN barrier on the same structures differed by 0.01 eV on average (0.9%).", "notes": ["In r²SCAN an atom over 5 Å away moves by over 0.4 Å between the ends, so the energies may include a change in the stack itself."], "conventions": "The reaction energy is the end's less the start's. Each is this route's own local minimum, with the reactants or the products side by side, and their lowest form can lie well under it. Atoms keep their numbers in the clean stack, but for added ones and the site's own H, which follow those, and z runs across the layers. Each near atom is given in one periodic image, so a bond may cross the cell's edge. An IAO charge is an atom's charge in our DFT code's intrinsic atomic orbitals. This thin cell's gap is wider than the bulk's, so it can hold a carrier on atoms that it would leave in a thick layer.", "bonds_in_HSE06": {"broken": ["Si173–H250"], "formed": ["O146–H250"]}, "barrier_eV": {"HSE06": 2.09, "HISS": 2.36, "r²SCAN": 2.14}, "reverse_barrier_eV": {"HSE06": 0.58, "HISS": 0.59, "r²SCAN": 0.53}, "reaction_energy_eV": {"HSE06": 1.51, "HISS": 1.77, "r²SCAN": 1.61}, "agreement_of_the_functionals": {"spread_of_the_barrier": "0.27 eV, or 13% of HSE06's barrier", "all_give_the_reaction_energy_one_sign": true}, "paths": {"HSE06": {"distance_along_it_angstrom": [0.0, 0.62, 1.22, 1.88, 2.6, 3.44, 4.2], "uncorrected_energy_eV": [0.0, 0.11, 0.74, 2.12, 1.82, 1.55, 1.5], "lengths_angstrom": {"O146–H250": [2.55, 2.29, 1.82, 1.12, 0.98, 1.01, 1.01], "Si173–H250": [1.48, 1.47, 1.49, 1.91, 2.28, 2.42, 2.48], "O186–H250": [2.53, 2.47, 2.23, 2.22, 1.91, 1.57, 1.57]}}, "r²SCAN": {"distance_along_it_angstrom": [0.0, 0.61, 1.24, 1.93, 2.66, 3.43, 4.22], "uncorrected_energy_eV": [0.0, 0.09, 0.77, 2.16, 1.88, 1.65, 1.59], "lengths_angstrom": {"O146–H250": [2.55, 2.32, 1.82, 1.11, 0.99, 1.02, 1.02], "Si173–H250": [1.48, 1.47, 1.49, 1.94, 2.31, 2.43, 2.47], "O186–H250": [2.54, 2.49, 2.23, 2.19, 1.88, 1.57, 1.56]}}}, "hydrogen's_vibrations_in_r²SCAN": {"moving_atoms_with_all_others_held": ["H250"], "harmonic_modes_per_cm": {"start": [813, 903, 2156], "top": ["128i", 1119, 1492], "end": [1026, 1192, 2655]}, "zero_point_energy_to_add_eV": {"barrier": {"H": -0.078, "D": -0.055}, "reverse_barrier": {"H": -0.14, "D": -0.099}, "reaction_energy": {"H": 0.062, "D": 0.044}}}, "rates": {"about": "Estimates as (kT/h) exp(−barrier/kT), with any zero-point term above, and with no entropy or tunnelling. They are for atoms that already lie as at that end, so the supply of a reactant isn't in them. A barrier under 0.15 eV has none, nor has a path with no top between its ends, or an end that is held or that lies over a dip. The isotope ratio is from the harmonic partition functions of the modes above. An error of 0.1 eV is a factor of 18 at 125 °C, and of 6 at 400 °C.", "forward at 125 °C": {"log10_per_second": {"HSE06": -12.5, "HISS": -16.0, "r²SCAN": -13.2}, "spread_in_decades": 3.5, "rate_over_that_with_D_for_every_moving_H": 2.1}, "forward at 400 °C": {"log10_per_second": {"HSE06": -1.9, "HISS": -3.9, "r²SCAN": -2.3}, "spread_in_decades": 2.0, "rate_over_that_with_D_for_every_moving_H": 1.7}, "reverse at 125 °C": {"log10_per_second": {"HSE06": 7.3, "HISS": 7.2, "r²SCAN": 8.0}, "spread_in_decades": 0.8, "rate_over_that_with_D_for_every_moving_H": 3.4}, "reverse at 400 °C": {"log10_per_second": {"HSE06": 9.9, "HISS": 9.8, "r²SCAN": 10.2}, "spread_in_decades": 0.4, "rate_over_that_with_D_for_every_moving_H": 2.1}}, "electrons_in_HSE06": {"gap of β-Ga₂O₃, eV": 4.19, "start": {"iao_charges": {"H250": -0.21, "Si173": 1.63, "Ga9": 1.12, "Ga14": 1.1, "Ga15": 1.13, "O186": -0.9}}, "top": {"iao_charges": {"H250": 0.26, "Si173": 1.2, "Ga9": 1.1, "Ga14": 1.07, "Ga15": 1.09, "O186": -0.93}, "localised orbitals over the valence edge of β-Ga₂O₃": [{"eV": 1.55, "spin": "both", "filling": 1.0, "largest_shares": {"Si173": 0.27, "H250": 0.21, "O237": 0.08, "O146": 0.07}}, {"eV": 5.6, "spin": "both", "filling": 0.0, "largest_shares": {"Ga15": 0.08, "Ga9": 0.04, "Ga17": 0.03, "O117": 0.03}}]}, "end": {"iao_charges": {"H250": 0.4, "Si173": 1.23, "Ga9": 0.93, "Ga14": 1.07, "Ga15": 1.09, "O186": -0.88}, "localised orbitals over the valence edge of β-Ga₂O₃": [{"eV": 1.11, "spin": "both", "filling": 1.0, "largest_shares": {"Si173": 0.36, "Ga9": 0.1, "O237": 0.08}}, {"eV": 6.57, "spin": "both", "filling": 0.0, "largest_shares": {"Ga9": 0.1, "Si173": 0.06, "O140": 0.03, "Ga17": 0.03}}]}}, "ends_in_HSE06": {"start": [{"atom": "H250", "bonds_angstrom": {"Si173": 1.483}}, {"atom": "Si173", "bonds_angstrom": {"H250": 1.483, "O218": 1.603, "O186": 1.615, "O237": 1.616}, "bond_angles_degrees": [102.3, 107.8, 109.6, 110.2, 111.9, 114.9]}, {"atom": "Ga9", "bonds_angstrom": {"O99": 1.856, "O131": 1.903, "O140": 1.95, "O115": 2.004, "O117": 2.027}}, {"atom": "Ga14", "bonds_angstrom": {"O107": 1.862, "O123": 1.902, "O146": 1.913, "O115": 1.976, "O106": 1.976}}, {"atom": "Ga15", "bonds_angstrom": {"O101": 1.84, "O106": 1.866, "O150": 1.99, "O126": 2.009, "O117": 2.162}}, {"atom": "O186", "bonds_angstrom": {"Si173": 1.615, "Si151": 1.637}, "bond_angles_degrees": [141.4]}], "end": [{"atom": "H250", "bonds_angstrom": {"O146": 1.012}}, {"atom": "Si173", "bonds_angstrom": {"O218": 1.636, "O237": 1.637, "O186": 1.724}, "bond_angles_degrees": [101.6, 102.0, 103.9]}, {"atom": "Ga9", "bonds_angstrom": {"O131": 1.907, "O99": 1.96, "O140": 1.988, "O115": 2.064, "O117": 2.081}}, {"atom": "Ga14", "bonds_angstrom": {"O107": 1.863, "O123": 1.89, "O115": 1.907, "O106": 1.928, "O146": 2.116}}, {"atom": "Ga15", "bonds_angstrom": {"O101": 1.867, "O106": 1.886, "O150": 2.011, "O126": 2.052, "O117": 2.063}}, {"atom": "O186", "bonds_angstrom": {"Si151": 1.666, "Si173": 1.724}, "bond_angles_degrees": [135.4]}]}, "near_atoms_in_HSE06_angstrom": {"start": {"H250": [0.5, -1.33, 0.25], "O146": [-0.43, 1.03, 0.54], "Si173": [0.51, -1.66, -1.2], "Ga14": [0.6, 0.22, 1.94], "O186": [-0.18, -0.46, -2.03], "O123": [2.21, 0.41, 0.94], "Ga1": [-2.18, 0.93, 0.08], "Ga5": [-0.09, 2.79, 0.13], "O106": [-1.1, -0.46, 2.68], "Ga15": [-1.91, -1.89, 1.79], "O218": [2.0, -1.92, -1.74], "O237": [-0.28, -3.06, -1.24], "O199": [-1.7, 2.7, -0.93], "O115": [1.54, -1.26, 2.85], "Si151": [-1.01, -0.17, -3.42], "Ga9": [1.41, -3.07, 1.98], "O131": [2.88, -2.46, 0.94], "O216": [-2.56, -0.32, -2.98], "Si153": [-1.73, -3.68, -0.96], "O126": [-2.0, -3.57, 0.69], "O117": [-0.47, -3.21, 2.73], "O229": [-0.53, 1.22, -4.09], "Si163": [2.3, -2.66, -3.15], "O140": [0.85, -4.54, 0.84], "O191": [-0.75, -1.32, -4.49], "O208": [0.87, -3.24, -3.7]}, "top, those over 0.1 Å from the start": {"H250": [0.0, 0.0, 0.0], "O146": [-0.42, 0.95, 0.41], "Si173": [0.47, -1.54, -1.03], "Ga14": [0.65, 0.13, 2.04], "O186": [-0.13, -0.48, -2.16], "Ga1": [-2.27, 0.96, -0.02], "O218": [1.96, -1.9, -1.61], "O237": [-0.28, -3.01, -1.16], "Si163": [2.21, -2.6, -3.04], "O191": [-0.81, -1.3, -4.61], "O208": [0.8, -3.17, -3.63]}, "end, those over 0.1 Å from the start": {"H250": [0.0, 0.5, -0.53], "O146": [-0.37, 0.99, 0.28], "Si173": [0.59, -1.89, -0.8], "O186": [0.09, -0.52, -1.71], "Ga1": [-2.28, 0.95, -0.02], "Ga5": [-0.11, 2.89, 0.05], "O106": [-1.09, -0.36, 2.59], "Ga15": [-1.81, -1.88, 1.74], "O218": [2.01, -2.29, -1.52], "O237": [-0.39, -3.09, -1.32], "Si151": [-0.72, -0.28, -3.15], "Ga9": [1.32, -2.89, 1.74], "O131": [2.98, -2.39, 0.95], "O216": [-2.29, -0.38, -2.72], "O229": [-0.22, 1.08, -3.86], "Si163": [2.26, -2.72, -3.05], "O191": [-0.54, -1.44, -4.22], "O208": [0.94, -3.47, -3.65]}}, "run_times": ["r²SCAN relaxation in our DFT code (249 atoms): 51 s on 16 vCPUs (AMD EPYC).", "r²SCAN single point with a search for lower states in our DFT code, 4 runs (249 atoms): 101 to 258 s each on 16 vCPUs (AMD EPYC, AMD EPYC 9755).", "sketches of the reaction's routes from a model of springs, 2 runs: 4 to 7 s each on 2 vCPUs (AMD EPYC).", "searches for saddles and their ends with a learned potential, and not DFT, 2 runs (249 atoms): 17 to 34 s each on one shared H100.", "r²SCAN single point in our DFT code, 15 runs (249 atoms): 39 to 133 s each on 16 vCPUs (AMD EPYC, AMD EPYC 9755, Intel Xeon).", "r²SCAN relaxation of a reaction's end in our DFT code, 12 runs (249 atoms): 109 to 401 s each on 16 vCPUs (AMD EPYC, AMD EPYC 9755, Intel Xeon, Intel Xeon 6975P-C, Intel Xeon Platinum 8488C).", "r²SCAN elastic band in our DFT code, 3 runs (249 atoms): 618 to 2,714 s each on 16 vCPUs (AMD EPYC, AMD EPYC 9755, Intel Xeon).", "HSE06 relaxation in our DFT code (249 atoms): 293 s on 16 vCPUs (AMD EPYC).", "HSE06 single point with a search for lower states in our DFT code (249 atoms): 37 s on one H200.", "HSE06 relaxation of a reaction's end in our DFT code, 2 runs (249 atoms): 389 to 442 s each on 16 vCPUs (AMD EPYC, Intel Xeon 6975P-C).", "HSE06 elastic band in our DFT code (249 atoms): 4,744 s on 32 vCPUs (Intel Xeon).", "HSE06 single point with a search for lower states in our DFT code, 3 runs (249 atoms): 668 to 1,338 s each on 32 vCPUs (AMD EPYC, Intel Xeon).", "HISS single point with a search for lower states in our DFT code, 3 runs (249 atoms): 658 to 1,113 s each on 32 vCPUs (AMD EPYC, Intel Xeon).", "HISS single point with a search for lower states in our DFT code (249 atoms): 61 s on one H100.", "r²SCAN displacements of hydrogen in our DFT code, 3 runs (249 atoms): 158 to 284 s each on 16 vCPUs (AMD EPYC, Intel Xeon, Intel Xeon 6975P-C).", "search of the reaction's routes with the learned potential PET-MAD (249 atoms): 944 s on 16 vCPUs (AMD EPYC)."]}